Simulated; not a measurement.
{"formula": "C16H12N4O2S", "space_group": "P-1", "property": "refractive index and optical absorption", "method": {"name": "r²SCAN+rVV10 by independent particles, moved to HSE06's gap, without excitons, local fields, phonons or spin–orbit coupling", "program": "dft", "known_error": "In our tests on three crystals of molecules or rare-gas atoms the refractive index was 6 to 9% too high, partly because their relaxed cells are denser than the measured ones."}, "notes": ["Local fields, which are strong in a molecule or a molecular ion, would lower the index most along its bonds, and can halve the birefringence, though they hardly changed a carbonate's.", "The onsets rest on HSE06's gap, which is too narrow in such crystals, and leave out excitons, which lower a real edge and so take back much of that error, or reverse it. In our two tests, that gap lay 0.3 and 0.4 eV above the measured edge of absorption.", "Coordinates of k are in the reciprocal axes of the conventional cell."], "caution": "Some of these results are doubtful; see the notes after them.", "structure": {"cell": {"a": 6.987, "b": 8.205, "c": 12.666, "alpha": 81.79, "beta": 76.62, "gamma": 84.22}, "sites": [["C", "2i", 0.0303, 0.0646, 0.1463], ["C", "2i", 0.044, 0.8689, 0.3431], ["C", "2i", 0.0358, 0.9711, 0.6561], ["C", "2i", 0.0477, 0.869, 0.7543], ["C", "2i", 0.1112, 0.9053, 0.1445], ["C", "2i", 0.1175, 0.801, 0.2433], ["C", "2i", 0.1338, 0.7082, 0.756], ["C", "2i", 0.1827, 0.5329, 0.3439], ["C", "2i", 0.2081, 0.567, 0.7635], ["C", "2i", 0.2495, 0.5703, 0.1396], ["C", "2i", 0.2825, 0.4036, 0.7747], ["C", "2i", 0.2912, 0.3147, 0.8767], ["C", "2i", 0.3512, 0.3156, 0.6817], ["C", "2i", 0.3616, 0.1498, 0.8873], ["C", "2i", 0.4298, 0.1463, 0.6917], ["C", "2i", 0.4313, 0.064, 0.798], ["H", "2i", 0.0233, 0.1419, 0.0702], ["H", "2i", 0.0477, 0.7935, 0.4201], ["H", "2i", 0.0301, 0.5178, 0.3888], ["H", "2i", 0.0945, 0.923, 0.5787], ["H", "2i", 0.1226, 0.5674, 0.1028], ["H", "2i", 0.1705, 0.8595, 0.0666], ["H", "2i", 0.2618, 0.5805, 0.3968], ["H", "2i", 0.2521, 0.413, 0.3247], ["H", "2i", 0.2438, 0.3767, 0.9494], ["H", "2i", 0.3118, 0.4448, 0.1557], ["H", "2i", 0.3603, 0.6409, 0.081], ["H", "2i", 0.3661, 0.0866, 0.9677], ["O", "2i", 0.4097, 0.1734, 0.2635], ["O", "2i", 0.4676, 0.8229, 0.9107], ["N", "2i", 0.1905, 0.6417, 0.242], ["N", "2i", 0.3486, 0.3781, 0.5786], ["N", "2i", 0.485, 0.0866, 0.5955], ["N", "2i", 0.4994, 0.1053, 0.1843], ["S", "2i", 0.4374, 0.2334, 0.5035]], "relaxed_in": "r²SCAN+rVV10", "starting_structure": "a measured one from the Crystallography Open Database"}, "values": {"refractive_index_at_long_wavelengths": 2.41, "electronic_permittivity": 6.56, "refractive_index_at_589_nm": 1.23, "refractive_index_at_589_nm_by_polarisation": {"at 25° from b": 0.0, "at 20° from a": 1.51, "nearly perpendicular to the ab plane": 2.18}, "birefringence_at_long_wavelengths": 2.025, "birefringence_at_589_nm": 2.179, "abbe_number": null, "onset_of_direct_absorption_at_1_per_μm_eV": 1.25, "onset_above_band_gap_eV": 0.0, "onset_of_direct_absorption_at_10_per_μm_eV": 1.38, "direct_absorption_at_589_nm_per_μm": 0, "efficiency_of_an_ideal_solar_cell_0.5_μm_thick_by_direct_absorption_percent": 26.9}, "ground_state": {"method": "r²SCAN+rVV10", "program": "dft", "energy_above_hull_meV_per_atom": 375, "magnetic_order": "none"}, "notes_on_the_results": {"notes": ["Every transition is moved up by 0.40 eV, which makes the least direct gap 1.25 eV, as in HSE06. That is also its band gap.", "The transition across r²SCAN+rVV10's least direct gap, at the zone-boundary point k = (0.5, 0.5, 0), is weak: its Kane energy 2|p|²/m is 0.96 eV, as a mean over polarisations. That is summed over the 2 transitions within about 0.03 eV of the lowest. The first transition at that point whose mean Kane energy is 1 eV or more lies 0.23 eV higher.", "Some polarisation reaches 1 per μm at 1.25 eV, but from 2.06 to 2.45 eV none does, and only at 2.63 eV do they all. The first polarisation lies at 18° from b and the last at 40° from c, 69° apart. In between, the strongest absorption falls back to 0.00 per μm, at 2.15 eV.", "Up to 8 eV, the mean ε₂, smoothed by 0.1 eV, has 7 peaks, of which the lowest in energy and the most prominent are 14 at 1.6 eV, 3.0 at 3.7 eV, 2.6 at 5.7 eV and 2.9 at 7.5 eV.", "Light of 589 nm lies above the direct gap, so the index there is the real part of a complex one, which we haven't tested and which can change fast with the wavelength. The mean index rises by 0.0047 from 656 to 486 nm, for an Abbe number of 49.1, which doesn't count, since the crystal absorbs at or near those wavelengths.", "The mean indices, the absorption, its onsets and the efficiency are from n and k averaged over the three principal polarisations, whose permittivities are the eigenvalues of the complex tensor. The electronic permittivity is the mean of those eigenvalues in the static limit, and so needn't be the mean index squared. At 589 nm the three polarisations have indices of 0.00, 1.51 and 2.18, and coefficients 4πk/λ of 66, under 0.01 and under 0.01 per μm. The onsets that are given for single polarisations are for linear ones, which needn't be these. Where the polarisations differ much, a real film or powder can be far from their mean, depending on its grains' size and orientation. For the first polarisation, ε₁ is negative, with next to no ε₂, so no transition absorbs that light and it is reflected. The index, which is the real part of a complex one, is then nearly zero. The coefficient only says how fast the light dies away inside the crystal, and counts as zero in the mean. Strong transitions at lower photon energies push at least one polarisation's ε₁ near or below zero there. Local fields and those transitions' lifetimes would move and weaken that resonance, so the values at this wavelength are only rough.", "Sunlight (AM1.5G) offers 37.7 mA/cm² above the band gap of 1.25 eV, of which a film 500 nm thick on a mirror, with no reflection at its front, absorbs 30.9. With only the radiative loss of a perfect absorber with that gap, a film's efficiency would be 26.9%.", "At photon energies where a polarisation has a negative ε₁ and an ε₂ under 0.05, it reflects light and hardly absorbs it, so its k counts as zero in the absorption, the onsets and the efficiency. That holds for a uniform film, and for these smeared lines, which have no far tails. Lines with tails could absorb much of that light, and so could a film of very fine grains, unless all three ε₁ are negative. Counting that k would raise the efficiency from 26.9 to 32.9%.", "The remaining notes are on the crystal's structure and ground state.", "In our tests on crystals of molecules, so narrow a gap in r²SCAN+rVV10 was typically 25 to 40% narrower than HSE06's, which may itself be too narrow."]}, "run_times": {"this_property": ["HSE06 single point with band energies (70 atoms, 18 k-points, bands at 6 k-points): 64 s on 32 vCPUs (Intel Xeon).", "r²SCAN+rVV10 single point with independent-particle optics (70 atoms, 60 k-points, 283 bands, k·p interpolation between the k-points): 2.7 min on 16 vCPUs (Intel Xeon).", "r²SCAN+rVV10 single point with independent-particle optics (70 atoms, 60 k-points, 1 k-point for the optics, 84 empty bands): 1.7 min on 16 vCPUs (Intel Xeon).", "Together these used 1.7 vCPU-hours."]}}